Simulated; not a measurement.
{"formula": "Cs3CaGe2Cl9", "space_group": "P-3m1", "property": "relaxed structure and formation energy", "method": {"name": "r²SCAN+rVV10", "program": "dft"}, "notes": ["A learned potential took the relaxation's first steps, and DFT finished it. No distortion of lower symmetry was looked for, except any that an order of spins or orbitals brings, so the crystal may be unstable against one.", "The hull is built from a list of measured and predicted phases of these elements, in the same method. Most of those were relaxed by a learned potential and then loosely by DFT, which in a few left the potential's cell as it was.", "A label such as Cs1 counts that element's sites, in the structure's order.", "The formation energy is relative to bcc Cs, fcc Ca, diamond Ge and Cl₂ molecules.", "Our list of phases has no other structure of this formula, so none was compared.", "The gap of a halide in r²SCAN+rVV10 is typically 25 to 35% too narrow, by our tests."], "structure": {"cell": {"a": 7.484, "c": 9.166}, "sites": [["Cs", "1a", 0, 0, 0], ["Cs", "2d", "1/3", "2/3", 0.3319], ["Ca", "1b", 0, 0, 0.5], ["Ge", "2d", "1/3", "2/3", 0.8378], ["Cl", "3e", 0.5, 0, 0], ["Cl", "6i", 0.1689, 0.8311, 0.6695]], "relaxed_in": "r²SCAN+rVV10", "before_relaxation": {"source": "a calculated one from the Alexandria database", "space_group": "P-3m1", "cell": {"a": 7.63, "c": 9.344}, "sites": [["Cs", "1a", 0, 0, 0], ["Cs", "2d", "1/3", "2/3", 0.3316], ["Ca", "1b", 0, 0, 0.5], ["Ge", "2d", "1/3", "2/3", 0.837], ["Cl", "3e", 0.5, 0, 0], ["Cl", "6i", 0.1689, 0.8311, 0.6693]]}}, "values": {"formation_energy_eV_per_atom": -1.935, "energy_above_hull_meV_per_atom": 28, "cohesive_energy_eV_per_atom": 3.57, "band_gap_eV": 2.79, "gap_is_direct": true, "least_direct_gap_eV": 2.79, "density_g_per_cm3": 3.37, "volume_Å3_per_atom": 29.64, "magnetic_order": "none", "dimensions_of_bonding": 3, "is_polar": false, "nearest_neighbours_Å": {"Ge–Cl": 2.62, "Ca–Cl": 2.68, "Cs–Cl": 3.73}, "neighbours": {"Cs1": "12 Cl at 3.74 Å [CsCl₁₂ cuboctahedron]", "Cs2": "12 Cl (3 at 3.73, 6 at 3.74 and 3 at 3.76 Å) [CsCl₁₂ cuboctahedron]", "Ca": "6 Cl at 2.68 Å [CaCl₆ octahedron]", "Ge": "6 Cl (3 at 2.62 and 3 at 2.63 Å) [GeCl₆ octahedron]", "Cl1": "2 Ge at 2.62 Å (180° apart) and 4 Cs (2 at 3.73 and 2 at 3.74 Å)", "Cl2": "1 Ge at 2.63 Å, 1 Ca at 2.68 Å and 4 Cs (3 at 3.74 and 1 at 3.76 Å)"}, "lowest_mixture_of_other_formulas": [{"formula": "CsGeCl3", "space_group": "R3m", "share_of_atoms": 0.667, "formation_energy_eV_per_atom": -1.599, "structure_is_from": "the Materials Project"}, {"formula": "CsCaCl3", "space_group": "Pm-3m", "share_of_atoms": 0.333, "formation_energy_eV_per_atom": -2.691, "structure_is_from": "the Materials Project"}], "energy_above_that_mixture_meV_per_atom": 28}, "notes_on_the_results": {"notes": ["Through its 6 Cl, Ca shares corners with 6 Ge. Through its 6 Cl, Ge shares corners with 3 Ca and 3 Ge (Ge–Cl–Ge 180°). That count leaves out Cs.", "No moments survive from a start with parallel spins.", "The band gap is direct, at Γ."], "on_the_method": {"known_error": "On compounds with a large volume per atom in our tests, it missed measured formation enthalpies by 0.06 eV per atom and volumes by 1.7% on average. Its competing phases and elements may have used any of our builds. Put on one zero, their energies agreed within 0.13 meV per atom in nine of ten, but about one magnetic run in fifty ended in another state."}}, "run_times": {"relaxation_and_ground_state": ["The learned potential PET-MAD, first guess at the structure, which DFT may not use (15 atoms): 15 s on 4 vCPUs (Intel Xeon).", "r²SCAN+rVV10 single point, 2 runs (15 atoms): 21 s (18 k-points, spin-polarised) and 22 s (100 k-points) on 4 vCPUs (Intel Xeon).", "r²SCAN+rVV10 relaxation (15 atoms, 18 k-points, 5 steps): 22 s on 4 vCPUs (Intel Xeon).", "r²SCAN+rVV10 single point with band energies (15 atoms, 18 k-points, bands at 24 k-points): 15 s on 16 vCPUs (Intel Xeon).", "r²SCAN+rVV10 single point with band energies (15 atoms, 18 k-points, bands at 3 k-points): 12 s on 4 vCPUs (Intel Xeon).", "Together these used 10 vCPU-minutes."]}}